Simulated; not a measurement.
{"film": "amorphous InGaZnO₄ of low density (4.75 g/cm³)", "defect": "an oxygen vacancy", "series": "Oxygen vacancies in amorphous InGaZnO₄ of low density (4.75 g/cm³), from site to site", "method": "Plane-wave PAW DFT in our DFT code, at the one k-point (¼, ¼, ¼) and at the film's own fixed lattice. r²SCAN found the structures, with the middle of a smooth cutoff at 330 eV in the searches and then at 540 eV. HSE06, DD-PBE0 and HISS are single points at those structures, at 510 eV. DD-PBE0 has 1/ε∞ = 0.337 of exact exchange, by the film's calculated ε∞, and HISS is a double range-separated hybrid. An even number of electrons was relaxed without spin, and then tested for a lower magnetic state in r²SCAN, but in the hybrids only at saddles with a narrow gap. \"HSE06, relaxed\" is no single point, but has each structure converged again in HSE06. At each charge DFT relaxed starting structures about the site, and for a full shell that stayed there a learned potential proposed more. The lowest form at the site was taken, which needn't be the lowest in the cell. Where hops were searched, it then settled, step by step, into any lower minimum that it reaches with its electrons kept, either over less than 0.2 eV or, if that minimum is no hop away, by a way no higher than its lowest hop. Values are for the settled form unless they say otherwise. A vacancy lies at that O site of the perfect film which is left over when all O are matched to those by the least movement, so it can move while trapped electrons stay on some of the same metals. An ionised one often settles at another site, and its main level then includes that move. Annealing, which wasn't done, would let an ionised one find lower sites and the glass close up further about it, and so raise its levels. A formation energy has the Fermi level at the conduction edge, counts O from ½O₂ and H from ½H₂ at rest, and has Kumagai and Oba's correction for a charge's images. A level (q/q′) is the Fermi level at which those charges tie. Levels are counted from the same method's conduction edge in the perfect cell, with its atoms at rest, so a negative one is in the gap and a positive one in the band. That edge is at Γ, from a 2×2×2 mesh. Electrons that spread over more than a quarter of the atoms are the band's, and give no value. Atoms' shares and charges, lengths and harmonic wavenumbers are r²SCAN's. A free energy adds the ideal gas and three modes for each atom that comes or goes, and no other change in the film's vibrations or edges. To see whether the glass itself had relaxed, each full shell's form was undone, with any missing O put back in the best of up to 25 holes. A form one hop away wasn't, and may include such a gain. It's the end of one of the lowest few hops, and others may end lower. In, Ga and Zn count as bonded to O within 2.65, 2.35 and 2.5 Å, and to H within 2.45, 2.2 and 2.25. A bond to O is broken or made if it passes that by 0.15 Å on both sides. Coordinates are in Å from the O, the vacant site, the H or the middle of two H.", "film's_making": "The film is modelled by 8 cubic, periodic and stoichiometric cells of 168 atoms, with no surface and no hydrogen of their own. A learned potential cooled each from a melt, at 10 K/ps from 1,900 to 700 K, in a swollen box that it then released, which left it less dense, with wider voids. r²SCAN relaxed the cells to zero pressure, though a cube keeps a shear stress of about 1 GPa, and aged them: it put a vacancy (neutral, and +2) or a proton at each O, or a hydride beside each metal atom, relaxed, undid that and relaxed again, and kept any form that was over 0.04 eV lower with no O–O or metal–metal bond. A wider search can still find lower ones. A sputtered or ALD film isn't made so, and its structure may differ.", "known_errors": "At 34 sites r²SCAN's search was repeated with twice the effort and another seed. Of their 60 forms, 49 kept their energy within 0.05 eV. Seven came out lower, by up to 0.4 eV (about 30% of r²SCAN's gap), and four higher, by up to 0.75. Forms in five compositions were relaxed again in cells eight times as large, in r²SCAN at the lower cutoff and with no new search. Some bare vacancies then gave their electrons to the band, and fell by 0.4 to 1.5 eV (30% of r²SCAN's gap or more), so the small cell can hold forms that a film wouldn't. They were all three neutral ones whose filled level lay within 0.3 eV of the conduction edge, three of 13 from there to 0.7, and seven of nine at +1 within 0.6, but none of 13 deeper forms. With electrons kept at the defect, 39 levels moved by 0.05 eV (root mean square; 4% of that gap), and 81 formation energies by 0.06, but 20 others, in which more than five atoms move over 0.5 Å, by 0.18 (15%). At the same structures, 16 r²SCAN levels differed in VASP by 0.04 eV, and 40 formation energies by 0.07 (root mean squares; 3 and 5% of the gap). From each method's conduction edge, 29 levels lay on average 0.57 eV higher in r²SCAN than in the RPA with G₀W₀'s edge, and 0.40 higher in HSE06 (19 and 14% of G₀W₀'s gap). DD-PBE0's and HISS's differed from the RPA's by 2 and 5% of it (root mean squares), though their gaps are 17% wider. Where the ionised vacancy barely stays at its site, how far it settles depends on the search. ", "lab_check": "We found no measured thermodynamic level or formation energy of this defect in an amorphous film, so those and their trends with composition are unchecked. In crystalline ZnO, each method makes the vacancy deep, with no stable +1 charge, as is observed. Its filled level's depth there was 32% (1.0 eV) less than its absorption peak's energy in HSE06, which misses our bar of 0.8 eV, and 9 to 11% less in DD-PBE0 and HISS. With no bar set, 53 neutral vacancies' filled levels in amorphous InGaZnO₄ were compared with the mean optical depths of states in two sorts of transistor, which were put down to vacancies only by comparison with DFT. On average HSE06's were 17 and 31% too shallow, DD-PBE0's 36 and 13% too deep, and HISS's within 15%. HSE06's gap of amorphous InGaZnO₄ is 21% under measured ones, and DD-PBE0's and HISS's are 8 to 9% over.", "cell": {"atoms": "In24 Ga24 Zn24 O96", "side_Å": 13.98, "film's_density_g/cm³": 4.75}, "site": "cell 8, site 114 (InGa2), an O that was chosen at random, apart from its cell's others", "that_O_in_the_perfect_film": {"its_metals_(and_how_many_O_each_has)": "Ga at 1.86 Å (4 O), Ga at 1.89 Å (4 O), In at 2.09 Å (4 O)", "Bader_charge_e": -1.32, "electron's_potential_energy_over_the_mean_at_O_eV": -0.69, "atoms_within_3.5_Å_xyz": "O 0.00 0.00 0.00; Ga -1.33 -1.30 0.09; Ga -0.20 1.69 0.83; In 1.89 -0.84 -0.30; O -1.98 1.92 0.62; O -1.02 -2.22 1.68; O -1.01 -2.60 -1.15; O 0.22 1.53 2.59; O 2.93 0.89 -0.17; O -3.07 -0.66 0.16; O 2.17 -1.88 1.47; O 0.88 3.11 0.22; O 1.80 -2.17 -1.82; Ga 0.63 -2.28 2.50"}, "cell's_gap_eV": {"r²SCAN": 1.48, "HSE06": 2.58, "DD-PBE0": 4.12, "HISS": 3.45, "HSE06, relaxed": 2.63}, "calculated_static_permittivity_in_the_correction": 8.0, "charges": [{"charge": "+2", "starting_structures": "27, of which 5 went to another place or bonding", "film's_change": {"furthest_move": "In by 1.51 Å", "move_over_0.5_Å": "1 In, 10 O, 3 Ga and 5 Zn", "bonds_broken": "2 In–O and 1 Zn–O", "bonds_made": "4 In–O, 4 Ga–O and 2 Zn–O"}, "atoms_within_3.5_Å_xyz": "In 1.65 -0.98 -0.50; O -0.29 -1.60 -1.19; O -1.94 1.82 0.35; O -1.09 -2.03 1.43; Ga -1.93 -1.92 -0.37; O 2.74 0.74 -0.25; Ga -0.56 2.74 1.10; O 2.05 -1.85 1.33; Ga 0.49 -2.07 2.34; O -0.02 1.96 2.62; O -3.23 -0.63 0.18", "formation_energy_eV": {"r²SCAN": 3.96, "HSE06": 4.35, "DD-PBE0": 5.83, "HISS": 5.65, "HSE06, relaxed": 4.41}, "of_which_the_images'_correction_in_r²SCAN_eV": 0.47}, {"charge": "+1", "starting_structures": "10, of which 2 gave electrons to the conduction band", "trapped_electrons": {"of_the_highest_filled_level": "Ga with 3 O has 25% (and gains 0.44 e), In with 4 O has 15% (and gains 0.22 e)", "closest_of_those_metals": "Ga–In at 3.08 Å, against 3.47 in the perfect film"}, "film's_change": {"furthest_move": "O by 1.36 Å", "move_over_0.5_Å": "7 O, 1 In, 2 Ga and 2 Zn", "bonds_broken": "3 In–O, 1 Ga–O and 2 Zn–O", "bonds_made": "4 In–O, 3 Ga–O and 2 Zn–O"}, "trapped_electrons'_Kohn–Sham_level_eV": {"r²SCAN": -0.95, "HSE06": -1.54, "DD-PBE0": -2.87, "HISS": -2.09, "HSE06, relaxed": -1.53}, "formation_energy_eV": {"r²SCAN": 4.15, "HSE06": 4.39, "DD-PBE0": 5.28, "HISS": 5.39, "HSE06, relaxed": 4.41}, "of_which_the_images'_correction_in_r²SCAN_eV": 0.08}, {"charge": "0", "starting_structures": "31, of which 5 gave electrons to the conduction band", "trapped_electrons": {"of_the_highest_filled_level": "In with 3 O has 22% (and gains 0.67 e), Ga with 3 O has 16% (and gains 0.49 e)", "closest_of_those_metals": "In–Ga at 2.68 Å, against 3.47 in the perfect film"}, "film's_change": {"furthest_move": "O by 1.07 Å", "move_over_0.5_Å": "2 O, 2 Ga and 1 In", "bonds_broken": "1 Ga–O and 1 Zn–O", "bonds_made": "2 Ga–O and 1 Zn–O"}, "atoms_within_3.5_Å_xyz": "In 1.48 -0.54 -0.25; Ga 0.00 1.48 0.70; O -0.97 -1.17 1.83; Ga -1.71 -1.74 0.32; O -1.81 1.66 0.46; O 0.25 1.56 2.52; O -0.96 -2.63 -1.07; O 2.01 -1.77 1.45; O 3.01 0.90 -0.15; O 1.79 -2.05 -1.69; O 0.95 3.10 0.19; Ga 0.47 -2.11 2.46; O -3.26 -0.73 0.15", "trapped_electrons'_Kohn–Sham_level_eV": {"r²SCAN": -0.97, "HSE06": -1.61, "DD-PBE0": -2.91, "HISS": -2.13, "HSE06, relaxed": -1.64}, "formation_energy_eV": {"r²SCAN": 3.88, "HSE06": 3.77, "DD-PBE0": 3.98, "HISS": 4.33, "HSE06, relaxed": 3.78}}], "level_(+2/0)_from_the_conduction_edge_eV": {"r²SCAN": -0.04, "HSE06": -0.29, "DD-PBE0": -0.93, "HISS": -0.66, "HSE06, relaxed": -0.32}, "stable_charge_at_the_conduction_edge,_before_any_hop": {"r²SCAN": "0", "HSE06": "0", "DD-PBE0": "0", "HISS": "0", "HSE06, relaxed": "0"}, "those_methods_agree_on_it": true, "levels_with_every_charge_at_the_chosen_site_eV": {"(+2/+1)": {"r²SCAN": 0.2, "HSE06": 0.04, "DD-PBE0": -0.55, "HISS": -0.25, "HSE06, relaxed": 0.01}, "(+1/0)": {"r²SCAN": -0.27, "HSE06": -0.63, "DD-PBE0": -1.3, "HISS": -1.06, "HSE06, relaxed": -0.64}}, "correlation_energy_U_there,_the_second_electron's_level_less_the_first's_eV": {"r²SCAN": -0.46, "HSE06": -0.67, "DD-PBE0": -0.75, "HISS": -0.81, "HSE06, relaxed": -0.64}, "notes": ["At charge +2, the film doesn't go back once the defect is undone, but in r²SCAN stays 0.89 eV over where it began.", "At charge +1, the program warns of unconfirmed_state in HSE06, DD-PBE0 and HISS.", "At charge 0, the film doesn't go back once the defect is undone, but in r²SCAN stays 0.19 eV over where it began."], "note_on_the_runs": "A run of rough relaxations has up to four, with the time of all and the steps of the longest.", "run_times": ["rough r²SCAN relaxations of a search, in our DFT code, 40 runs (167 to 168 atoms): 61 to 1,168 s each on 8 vCPUs (AMD EPYC, Intel Xeon).", "relaxations with a learned potential, and not DFT, 2 runs (167 atoms): 5 to 7 s each on one shared H100.", "r²SCAN relaxation and single point, in our DFT code, 6 runs (167 to 168 atoms): 246 to 1,326 s each on 8 vCPUs (AMD EPYC, Intel Xeon).", "single points in HSE06, DD-PBE0, HISS, with the search for lower states, in our DFT code, 3 runs (167 to 168 atoms): 51 to 86 s each on one H200.", "HSE06 relaxation and single point, in our DFT code, 3 runs (167 to 168 atoms): 23 to 30 s each on one H200.", "rough r²SCAN relaxations of a search, in our DFT code, 7 runs (167 atoms): 264 to 700 s each on 4 vCPUs (AMD EPYC, Intel Xeon).", "single points in HSE06, DD-PBE0, HISS, with the search for lower states, in our DFT code (167 atoms): 231 s on one H100.", "HSE06 relaxation and single point, in our DFT code (167 atoms): 93 s on one H100.", "the molecule O₂ in each method, in our DFT code (2 atoms): 75 s on one H200.", "r²SCAN force constants by finite differences, in our DFT code (168 atoms): 317 s on 8 vCPUs (AMD EPYC).", "single points in r²SCAN, HSE06, DD-PBE0, HISS, with the search for lower states, in our DFT code (168 atoms): 151 s on one H200.", "single points in HSE06, with the search for lower states, in our DFT code (168 atoms): 49 s on one H200."]}